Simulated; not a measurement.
{"formula": "Ni3Nb(PO4)4", "space_group": "Pm", "property": "relaxed structure and formation energy", "method": {"name": "r²SCAN+U (U = 2.4 eV on Ni)", "program": "dft", "known_error": "On oxides and halides with a U in our tests, it missed measured formation enthalpies by 0.03 eV per atom and volumes by 1% on average. Its competing phases and elements may have used any of our builds. Put on one zero, their energies agreed within 0.13 meV per atom in nine of ten, but about one magnetic run in fifty ended in another state."}, "notes": ["A learned potential took the relaxation's first steps, and DFT finished it. No distortion of lower symmetry was looked for, except any that an order of spins or orbitals brings, so the crystal may be unstable against one.", "The hull is built from a list of measured and predicted phases of these elements, in the same method. Most of those were relaxed by a learned potential and then loosely by DFT, which in a few left the potential's cell as it was.", "The energies of the metals with a U, and of O₂, F₂ and Cl₂, each have a shift that is fitted to measured formation enthalpies.", "The states at the Fermi level are averaged over about 0.1 eV.", "A label such as Ni1 counts that element's sites, in the structure's order.", "The formation energy is relative to Ni's fitted energy, bcc Nb, black P (measured enthalpies usually start from red P or else from white P, which lies higher) and O₂'s fitted energy.", "r²SCAN+U can choose the wrong magnetic order, or give one to a crystal that really has none."], "caution": "Some of these results are doubtful; see the notes after them.", "structure": {"cell": {"a": 4.826, "b": 5.787, "c": 9.839, "beta": 91.24}, "sites": [["Ni", "1a", 0, 0, 0], ["Ni", "1a", 0.3898, 0, 0.4896], ["Ni", "1b", 0.5045, 0.5, 0.0378], ["Nb", "1b", 0.9012, 0.5, 0.5445], ["P", "1a", 0.563, 0, 0.1739], ["P", "1a", 0.8659, 0, 0.6822], ["P", "1b", 0.0481, 0.5, 0.8724], ["P", "1b", 0.3146, 0.5, 0.3519], ["O", "1a", 0.1698, 0, 0.6545], ["O", "1a", 0.2474, 0, 0.1562], ["O", "1a", 0.6142, 0, 0.3279], ["O", "1a", 0.7816, 0, 0.8265], ["O", "1b", 0.1034, 0.5, 0.7107], ["O", "1b", 0.2713, 0.5, 0.2043], ["O", "1b", 0.6199, 0.5, 0.3999], ["O", "1b", 0.7397, 0.5, 0.8774], ["O", "2c", 0.1668, 0.2985, 0.4315], ["O", "2c", 0.2029, 0.2915, 0.9346], ["O", "2c", 0.708, 0.2075, 0.1041], ["O", "2c", 0.7186, 0.2085, 0.6002]], "relaxed_in": "r²SCAN+U (U = 2.4 eV on Ni)", "before_relaxation": {"source": "a calculated one from the Alexandria database", "space_group": "Pm", "cell": {"a": 4.912, "b": 5.905, "c": 10.008, "beta": 91.07}, "sites": [["Ni", "1a", 0, 0, 0], ["Ni", "1a", 0.3998, 0, 0.4918], ["Ni", "1b", 0.5055, 0.5, 0.0427], ["Nb", "1b", 0.9123, 0.5, 0.5484], ["P", "1a", 0.563, 0, 0.1759], ["P", "1a", 0.878, 0, 0.6811], ["P", "1b", 0.0477, 0.5, 0.878], ["P", "1b", 0.3288, 0.5, 0.3582], ["O", "1a", 0.1792, 0, 0.654], ["O", "1a", 0.2516, 0, 0.1566], ["O", "1a", 0.6147, 0, 0.3283], ["O", "1a", 0.7921, 0, 0.8236], ["O", "1b", 0.0996, 0.5, 0.7169], ["O", "1b", 0.2845, 0.5, 0.2119], ["O", "1b", 0.6316, 0.5, 0.4042], ["O", "1b", 0.7422, 0.5, 0.8846], ["O", "2c", 0.1818, 0.3005, 0.4369], ["O", "2c", 0.2015, 0.2939, 0.9378], ["O", "2c", 0.7057, 0.2056, 0.1072], ["O", "2c", 0.7315, 0.2062, 0.5997]]}}, "values": {"formation_energy_eV_per_atom": -2.158, "energy_above_hull_meV_per_atom": 102, "band_gap_eV": 0.0, "states_at_fermi_level_per_eV_per_atom": 0.09, "unenhanced_sommerfeld_coefficient_mJ_per_K2_per_mol_of_atoms": 0.22, "density_g_per_cm3": 3.92, "volume_Å3_per_atom": 11.45, "magnetic_order": "ferromagnetic", "kind_of_order_is_decided_in_this_method": false, "net_moment_μB_per_formula_unit": 5.0, "dimensions_of_bonding": 3, "is_polar": true, "nearest_neighbours_Å": {"P–O": 1.46, "Nb–O": 1.89, "Ni–O": 1.93}, "neighbours": {"Ni1 and Ni3": "6 O at 1.93 to 2.13 Å [NiO₆ octahedron, uneven bonds, angles 69 to 111°]", "Ni2": "6 O at 1.94 to 2.25 Å [NiO₆ octahedron, uneven bonds, angles 65 to 110°]", "Nb": "6 O at 1.89 to 2.07 Å", "P1, P2, P3 and P4": "4 O at 1.46 to 1.62 Å", "O1, O2, O3, O4, O6 and O8": "1 P at 1.46 to 1.53 Å and 1 Ni at 1.93 to 2.01 Å (P–O–Ni 128 to 138°)", "O5 and O7": "1 P at 1.54 to 1.62 Å and 1 Nb at 1.89 to 1.95 Å (P–O–Nb 139 to 151°)", "O9 and O12": "1 P at 1.58 to 1.61 Å, 1 Nb at 1.99 to 2.07 Å and 1 Ni at 2.11 to 2.25 Å", "O10 and O11": "1 P at 1.54 to 1.56 Å and 2 Ni at 2.06 to 2.13 Å"}, "shortest_distances_of_other_pairs_Å": {"Ni–Ni": 3.78, "Ni–Nb": 3.78}, "lowest_mixture_of_other_formulas": [{"formula": "Ni2P2O7", "space_group": "P2_1/c", "share_of_atoms": 0.688, "formation_energy_eV_per_atom": -2.1, "structure_is_from": "the Materials Project"}, {"formula": "NbO(PO4)", "space_group": "P2_1/c", "share_of_atoms": 0.292, "formation_energy_eV_per_atom": -2.8, "structure_is_from": "the Materials Project"}, {"formula": "O2", "share_of_atoms": 0.021}], "energy_above_that_mixture_meV_per_atom": 102}, "notes_on_the_results": {"notes": ["Through their 6 O, Ni1 and Ni3 each share an edge with 1 P, and corners with 4 Ni (Ni–O–Ni 129 to 130°) and 4 P. Through its 6 O, Ni2 shares an edge with 1 P, and corners with 4 Nb and 4 P. Through its 6 O, Nb shares an edge with 1 P, and corners with 4 Ni and 4 P. Through its 4 O, each P shares edges with 0 to 1 Ni and 0 to 1 Nb, and corners with 2 to 4 Ni and 0 to 2 Nb.", "No other structure of this formula was found to lie lower.", "The magnetic order is undecided, since the lowest states are too close to rank with confidence.", "Occupations of the d shells' natural orbitals, out of 1 for each spin, with U = 2.4 eV on Ni: Ni1, majority 1.00 × 3, 0.96, 0.90 and minority 1.00 × 3, 0.16, 0.14; Ni2, majority 1.00 × 4, 0.98 and minority 1.00 × 3, 0.14, 0.08; Ni3, majority 1.00 × 3, 0.99, 0.95 and minority 1.00 × 3, 0.13, 0.12.", "The electrons with a U may settle in several states, and this is the lowest that a search found in this cell.", "Any gap is under 0.05 eV. Its Fermi level lies about 0.3 eV below a gap of about 1.8 eV, with 1 hole between them for every 24 atoms. A functional without exact exchange, or a high symmetry, can spread out a carrier that the real crystal traps.", "The crystal comes out as a metal with its U, which suits insulators: a U favours moments, and an order of charges or orbitals that would open a gap can be missed."]}, "run_times": {"relaxation_and_ground_state": ["The learned potential PET-OMat, first guess at the structure, which DFT may not use (24 atoms): 12 s on 4 vCPUs (AMD EPYC).", "r²SCAN+U single point, 4 runs (24 atoms, spin-polarised): from 20 s (24 k-points, light settings) to 36 s (36 k-points) on 4 vCPUs (AMD EPYC), summing to 1.8 min.", "r²SCAN+U single point, 37 runs: from 11 s (24 atoms, 96 k-points, light settings) to 5.4 min (48 atoms, 192 k-points, spin-polarised) on 16 vCPUs, summing to 47 min.", "r²SCAN+U search for the lowest filling of the orbitals, 2 runs (24 atoms, 12 k-points, spin-polarised, light settings): 30 s to 2.0 min each on 4 vCPUs (AMD EPYC).", "r²SCAN+U relaxation, 6 runs (spin-polarised): from 73 s (24 atoms, 128 k-points, 8 steps) to 2.9 min (48 atoms, 84 k-points, 9 steps) on 16 vCPUs (AMD EPYC), summing to 11 min.", "r²SCAN+U single point with band energies, 2 runs (24 atoms, 384 k-points, spin-polarised): 76 s (bands at 35 k-points) and 2.5 min (bands at 243 k-points) on 16 vCPUs (AMD EPYC).", "Together these used 17 vCPU-hours."]}}